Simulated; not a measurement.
{"material": "amorphous Al₅₄La₃₁Si₁₅ oxide", "family": "amorphous high-κ oxides", "design": {"base": "Al", "second": "La", "second_percent": 31, "third": "Si", "third_percent": 15, "fourth": null, "fourth_percent": 0, "nitrogen": 0}, "nominal_atomic_percent": {"Al": 20.97, "La": 12.04, "O": 61.17, "Si": 5.83}, "method": "One cell of this glass, which learned potentials quenched from the melt and DFT then relaxed. One cell's values scatter about the glass's. Springs kept the hot anions from pairing. So fast a quench leaves more disorder than a real glass has, and the composition may really crystallise or unmix. VASP then calculated the cells in r²SCAN+rVV10 at one k-point, without spin. A learned potential proposes how the ions follow a strain or a field, and directions in which it slides are pinned. That can leave one cell's modulus a fifth too high. The moduli are Voigt's averages, an upper bound. Neighbours are counted within 1.32 times the cation's usual distance to its three nearest anions, and their means are over the cations. The mean bond length averages each kind of bond's median. The formation energy is from the elements' crystals and molecules, with no correction. The electrons' responses are plain r²SCAN's. The spectrum is of independent electrons on a finer mesh, with the empty bands raised by HSE06's shift. Tauc's line is fitted where α is 30,000 to 200,000 per cm, and no gap is given where it ends well below the cells' lowest transitions. The index is at 633 nm, from ε∞ in a finite field, with that spectrum's dispersion.", "check_against_measurements": {"summary": "Against measurements on dense films and bulk glasses of oxides and oxynitrides, this method's mean error, and its root-mean-square error in a change, were: density 1% low and 5% (45 cases); Young's modulus 18% low and 21% (29 cases); index 1% high and 3% (34 cases); dielectric constant κ 3% low and 37% (76 cases); Tauc gap 13% low and 23% (31 cases, and 1 with no value). Over amorphous materials of all sorts, they were 1% high and 2% for 50 bond lengths, and 1% high and 13% for 53 coordination numbers. No formation energy or thermal conductivity was compared.", "properties": {"density": {"bar": "met", "least_change_taken_as_resolved": "12%"}, "Young's modulus": {"bar": "missed, with an error in a change of 21% (23% among films), against a bar of 11% and 64% for predicting no change", "least_change_taken_as_resolved": "26%"}, "refractive index": {"bar": "missed, with an error in a change of 4.1% among films, against a bar of 3.5% and 19% for predicting no change", "least_change_taken_as_resolved": "7%"}, "dielectric constant κ": {"bar": "missed, with an error in a change of 37% (45% among films), against a bar of 15% and 90% for predicting no change", "least_change_taken_as_resolved": "57%"}, "Tauc gap": {"bar": "missed, with an error in a change of 23%, against a bar of 9% and 39% for predicting no change", "least_change_taken_as_resolved": "26%"}, "mean bond length": {"bar": "missed, with an error in a change of 2.7% among films, against a bar of 2% and 22% for predicting no change", "least_change_taken_as_resolved": "4%"}, "mean coordination number": {"bar": "missed, with an error in a change of 13% (15% among films), against a bar of 10% and 69% for predicting no change", "least_change_taken_as_resolved": "17%"}}}, "atoms_in_the_cell": {"Al": 22, "La": 12, "O": 63, "Si": 6}, "density_g_per_cm3": 4.114, "youngs_modulus_gpa": 90.493, "mean_coordination": 5.075, "mean_bond_length_angstrom": 2.088, "formation_energy_ev_per_atom": -3.365, "static_dielectric_constant": 13.654, "refractive_index": 1.765, "tauc_gap_ev": 6.339, "bulk_modulus_gpa": 85.063, "shear_modulus_gpa": 34.208, "electronic_dielectric_constant": 3.058, "hse06_gap_between_levels_at_gamma_ev": 5.804, "failures": [], "structure_from_the_learned_potential": {"cubic_cell_side_angstrom": 11.151, "positions_angstrom": {"Al": [[6.078, 11.057, 1.355], [0.23, 4.804, 4.932], [1.727, 9.493, 7.151], [9.434, 7.913, 1.74], [7.306, 1.762, 7.006], [6.246, 0.179, 9.172], [4.008, 7.398, 7.014], [0.143, 7.282, 5.972], [3.952, 10.507, 8.287], [0.617, 8.005, 8.998], [2.633, 0.156, 5.499], [9.197, 4.976, 2.665], [4.329, 4.143, 0.227], [3.355, 10.07, 2.92], [10.307, 1.609, 5.532], [1.441, 2.918, 0.678], [10.615, 2.597, 3.134], [1.079, 11.078, 1.07], [3.978, 2.425, 8.547], [8.709, 3.931, 8.651], [3.442, 6.963, 10.025], [2.437, 3.098, 6.457]], "La": [[8.09, 6.489, 5.826], [5.608, 5.646, 3.227], [7.375, 2.674, 0.537], [3.48, 2.039, 3.021], [0.394, 1.038, 8.955], [1.347, 6.204, 1.353], [5.863, 5.085, 8.428], [7.6, 0.943, 3.804], [9.155, 10.14, 7.085], [8.537, 6.726, 10.158], [11.123, 9.648, 3.678], [0.826, 4.949, 8.673]], "O": [[7.508, 0.364, 8.025], [5.635, 9.713, 8.711], [6.427, 9.951, 2.735], [4.907, 0.967, 8.271], [4.703, 3.421, 9.779], [1.538, 9.897, 5.432], [2.236, 2.705, 8.233], [2.628, 0.04, 7.282], [6.21, 0.525, 10.832], [8.211, 4.31, 10.311], [6.162, 2.097, 5.678], [10.33, 3.311, 8.49], [3.391, 10.849, 9.905], [3.178, 3.063, 0.946], [8.753, 8.687, 3.141], [10.185, 0.941, 3.852], [8.193, 5.508, 7.967], [8.624, 1.495, 5.923], [3.91, 11.026, 4.294], [1.561, 4.523, 6.118], [4.068, 8.425, 10.705], [3.735, 6.979, 5.364], [1.169, 1.32, 0.01], [10.892, 5.05, 3.203], [2.869, 8.457, 3.239], [9.12, 3.176, 2.3], [10.088, 8.492, 5.685], [1.89, 11.082, 2.651], [3.713, 6.293, 8.376], [7.648, 10.033, 5.025], [10.578, 10.688, 1.431], [10.385, 5.792, 6.013], [1.209, 7.661, 7.293], [3.073, 5.922, 3.041], [6.249, 7.166, 9.641], [8.999, 6.241, 1.403], [8.088, 0.23, 1.325], [7.279, 3.043, 8.133], [7.901, 5.234, 3.808], [1.683, 7.146, 10.078], [4.226, 3.346, 6.909], [5.794, 7.525, 7.141], [6.548, 7.654, 4.164], [2.354, 1.871, 5.238], [0.997, 2.662, 2.35], [10.965, 0.611, 6.757], [4.618, 3.686, 4.251], [0.872, 4.338, 10.994], [11.136, 7.943, 2.035], [4.252, 10.4, 1.331], [10.488, 6.848, 9.092], [9.584, 0.112, 10.172], [1.872, 9.657, 0.444], [5.871, 1.452, 2.257], [0.544, 9.706, 8.531], [7.979, 8.485, 8.244], [8.936, 8.947, 0.362], [10.747, 3.148, 4.869], [5.778, 4.277, 1.231], [1.167, 6.966, 4.577], [6.129, 4.866, 5.988], [3.408, 8.943, 7.571], [3.631, 5.707, 0.05]], "Si": [[5.348, 3.497, 5.664], [3.398, 9.803, 11.122], [7.27, 9.031, 3.773], [9.26, 10.596, 0.453], [6.397, 8.277, 8.461], [2.729, 7.093, 4.116]]}}, "structure_relaxed_by_dft": {"cubic_cell_side_angstrom": 11.152, "positions_angstrom": {"Al": [[6.078, 11.063, 1.355], [0.216, 4.79, 4.938], [1.72, 9.504, 7.155], [9.444, 7.915, 1.726], [7.307, 1.755, 7.004], [6.243, 0.176, 9.171], [3.987, 7.395, 7.019], [0.137, 7.285, 5.985], [3.95, 10.511, 8.285], [0.617, 8.017, 9.023], [2.638, 0.166, 5.502], [9.202, 4.979, 2.655], [4.332, 4.138, 0.23], [3.363, 10.071, 2.926], [10.308, 1.598, 5.531], [1.442, 2.913, 0.676], [10.612, 2.58, 3.127], [1.077, 11.077, 1.074], [3.986, 2.425, 8.557], [8.711, 3.936, 8.648], [3.459, 6.963, 10.036], [2.446, 3.112, 6.462]], "La": [[8.086, 6.486, 5.815], [5.599, 5.66, 3.209], [7.367, 2.673, 0.517], [3.492, 2.033, 3.017], [0.378, 1.054, 8.96], [1.355, 6.204, 1.348], [5.855, 5.084, 8.406], [7.602, 0.943, 3.803], [9.167, 10.14, 7.11], [8.522, 6.735, 10.159], [11.134, 9.617, 3.682], [0.842, 4.969, 8.67]], "O": [[7.503, 0.356, 8.019], [5.631, 9.71, 8.713], [6.444, 9.951, 2.725], [4.908, 0.966, 8.266], [4.725, 3.424, 9.785], [1.553, 9.898, 5.43], [2.245, 2.722, 8.239], [2.621, 0.044, 7.286], [6.207, 0.524, 10.832], [8.212, 4.318, 10.308], [6.172, 2.098, 5.671], [10.341, 3.328, 8.485], [3.403, 10.852, 9.907], [3.179, 3.057, 0.942], [8.757, 8.654, 3.139], [10.18, 0.928, 3.853], [8.19, 5.514, 7.972], [8.63, 1.498, 5.928], [3.91, 11.036, 4.293], [1.562, 4.531, 6.106], [4.078, 8.424, 10.728], [3.719, 6.969, 5.373], [1.158, 1.317, 0.01], [10.889, 5.062, 3.213], [2.897, 8.452, 3.233], [9.117, 3.175, 2.295], [10.079, 8.495, 5.706], [1.891, 11.078, 2.652], [3.697, 6.285, 8.383], [7.673, 10.031, 5.024], [10.576, 10.688, 1.433], [10.385, 5.791, 6.017], [1.2, 7.661, 7.312], [3.047, 5.91, 3.051], [6.23, 7.156, 9.643], [9.015, 6.241, 1.388], [8.087, 0.239, 1.315], [7.283, 3.037, 8.138], [7.902, 5.25, 3.794], [1.7, 7.151, 10.083], [4.236, 3.346, 6.913], [5.777, 7.515, 7.142], [6.535, 7.663, 4.163], [2.365, 1.881, 5.247], [0.993, 2.662, 2.346], [10.972, 0.604, 6.755], [4.621, 3.692, 4.246], [0.885, 4.335, 10.985], [11.148, 7.945, 2.014], [4.256, 10.407, 1.338], [10.495, 6.852, 9.126], [9.593, 0.113, 10.165], [1.869, 9.663, 0.436], [5.87, 1.452, 2.265], [0.533, 9.715, 8.533], [7.971, 8.477, 8.241], [8.927, 8.952, 0.355], [10.739, 3.137, 4.863], [5.78, 4.269, 1.238], [1.152, 7.021, 4.578], [6.144, 4.863, 5.99], [3.398, 8.943, 7.586], [3.643, 5.705, 0.057]], "Si": [[5.351, 3.497, 5.661], [3.403, 9.809, 11.128], [7.281, 9.032, 3.772], [9.261, 10.601, 0.451], [6.384, 8.272, 8.459], [2.719, 7.098, 4.121]]}}, "run_times": ["melt and quench on the learned potential PET-MAD-S 1.6, 6 runs (98 to 103 atoms): 4,817 to 7,518 s each on 4 vCPUs (AMD EPYC, Intel Xeon).", "r²SCAN+rVV10 relaxation in VASP, 6 runs (98 to 103 atoms): 272 to 1,477 s each on 16 vCPUs (AMD EPYC, Intel Xeon).", "r²SCAN response to a field in VASP, 4 runs (98 to 103 atoms): 1,486 to 3,408 s each on 16 vCPUs (AMD EPYC, Intel Xeon).", "r²SCAN+rVV10 force constants in VASP, 4 runs (98 to 103 atoms): 542 to 1,294 s each on 16 vCPUs (AMD EPYC, Intel Xeon).", "r²SCAN+rVV10 elastic constants in VASP, 6 runs (98 to 103 atoms): 867 to 1,779 s each on 16 vCPUs (AMD EPYC, Intel Xeon).", "HSE06 levels in VASP, 4 runs (98 to 103 atoms): 210 to 296 s each on 16 vCPUs (AMD EPYC, Intel Xeon).", "r²SCAN optical spectrum in VASP, 4 runs (98 to 103 atoms): 618 to 1,117 s each on 16 vCPUs (AMD EPYC)."]}